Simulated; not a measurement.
{"material": "Hf0.5Zr0.5O2 with Gd on 6.25% of the cation sites, Si on 3.12% of the cation sites and compensating vacancies on 1.56% of the O sites, stress-free", "wanted": "its permittivity, stiffness and piezoelectric constants", "series": ["Hf0.5Zr0.5O2 with 2 X on cation sites, 1 Si on cation sites and 1 anion vacancy, in a cell of 32 formula units, stress-free: the element X changes", "Fluorite oxides with 2 Gd on cation sites, 1 Si on cation sites and 1 anion vacancy, in a cell of 32 formula units, stress-free: the host changes", "Hf0.5Zr0.5O2 with 2 Gd on cation sites, 1 X on cation sites and 1 anion vacancy, in a cell of 32 formula units, stress-free: the element X changes", "Hf0.5Zr0.5O2 with 2n Gd on cation sites, n Si on cation sites and n anion vacancies, in a cell of 32 formula units, stress-free: the number n changes"], "method": "Plane-wave PAW DFT in our DFT code, at 0 K, in a neutral periodic cell of 32 formula units, Zr15Hf14Gd2SiO63, with a smooth cutoff centred at 570 eV (510 in HSE06). Structures were searched with the learned potential PET-MAD, and relaxed on the forces of r²SCAN+rVV10. The cations are in one fixed quasi-random arrangement. Vacancies and guest anions are on the lowest sites that a search of each stress-free phase found. The search for the tetragonal phase leans against forms in which Hf and Zr lose their eighth bond, so such a form can lie lower. The cell's edges are relaxed and its angles held, but for the monoclinic one. The 4f shell of Gd is held in the core. Values in r²SCAN, PBEsol, LDA and HSE06 are each relaxed again in that functional, on its own lattice. Gaps are between the last filled and the first empty level on four k-points that include Γ, after a search for lower electronic states. Optical permittivities and Born charges are by perturbation theory, on k-points that our DFT code refines. The ions' harmonic response, the stiffness and the Berry phases are by finite differences on the k-point (¼, ¼, ¼), and in HSE06 on those four points.", "definitions": "Permittivities are relative and at fixed strain, stiffnesses are at fixed field, and piezoelectric constants are the proper ones. All are those of one domain, with no part from moving walls, hopping defects or a change of phase. Axes 1, 2 and 3 are x, y and z, which lie along or near each cell's a, b and c. In the polar phase a is the long axis, and c points along the polarisation as counted from the fluorite structure. The tetragonal phase has a cell like the fluorite's, and its fourfold axis is that of its largest shift, which is usually a. d33f is along c, with the plane across it clamped. A mean is a third of the trace. The effective polar frequency is that at which one vibration with all the Born charges' strength would give the ions' part of the permittivity. The shifts are means along axis 3, for a field or a strain along it, and linearity is tested only there. Coordinations are Hoppe's effective ones.", "known_errors": ["Mean errors of r²SCAN+rVV10 against measurements at room temperature, with marks that were set beforehand: monoclinic and polar fluorites' static permittivity, 17% on 4 values (mark 25%); bulk yttria-stabilised zirconia's static permittivity, 21% on 4 values (mark 20%) and 44% on 1 change with doping, which misses; doped tetragonal and cubic films' static permittivity, 41% on 6 values (mark 25%), which misses; yttria-stabilised zirconia's optical permittivity, 9% on 1 value (mark 10%).", "For HfO2 and its alloys alone, the sizes were off by these amounts: static permittivity −31 to +145% (8 values).", "For ZrO2 and its alloys alone, the sizes were off by these amounts: static permittivity −11 to +27% (6 values); optical permittivity +9% (1 value).", "Laboratories differ by up to about half on these permittivities. Stiffnesses, piezoelectric constants, strained films and uncompensated vacancies weren't checked against measurements.", "Against denser k-meshes, in one or two doped cells, the semilocal permittivities, stiffnesses and e33 moved by 0.2% at most, and the shears' e by under 2%, but the one k-point splits tetragonal HfO2's two equal principal values by up to 6%.", "In 16 polar cells VASP, along our DFT code's patterns of shifts, differed on average by 2.9% in the ions' part of ε33, 3.7% in e33 and 0.6% in C33.", "In 3 doped hafnias, the standard deviation between two or three quasi-random arrangements was 0 to 2% in the monoclinic phase's mean static permittivity, 1 to 5% in the polar one's, 18 to 39% in the tetragonal one's and 7 to 43% in e33.", "In 5 doped zirconias, the standard deviation between two or three quasi-random arrangements was 0 to 1% in the monoclinic phase's mean static permittivity, 1 to 10% in the polar one's, 2 to 7% in the tetragonal one's and 3 to 32% in e33."], "doubts": ["Some of these results are doubtful; see the notes after them."], "phases": {"polar orthorhombic (Pca2₁)": {"mean_static_permittivity": {"r²SCAN+rVV10": 24.5, "r²SCAN": 25.0, "PBEsol": 25.8, "LDA": 24.6, "HSE06": 23.6}, "static_permittivity_11_22_33": {"r²SCAN+rVV10": [20.6, 25.8, 27.1], "r²SCAN": [20.9, 26.6, 27.5], "PBEsol": [21.7, 27.4, 28.1], "LDA": [20.8, 25.9, 27.1], "HSE06": [19.9, 25.1, 25.8]}, "mean_optical_permittivity": {"r²SCAN+rVV10": 4.79, "r²SCAN": 4.76, "PBEsol": 5.21, "LDA": 5.21, "HSE06": 4.45}, "e33_C_per_m2": {"r²SCAN+rVV10": -0.76, "r²SCAN": -0.63, "PBEsol": -0.65, "LDA": -0.92, "HSE06": -0.73}, "e31_C_per_m2": {"r²SCAN+rVV10": -0.81, "r²SCAN": -1.01, "PBEsol": -0.69, "LDA": -0.49, "HSE06": -1.09}, "e32_C_per_m2": {"r²SCAN+rVV10": -1.07, "r²SCAN": -0.99, "PBEsol": -0.96, "LDA": -1.07, "HSE06": -0.99}, "e15_C_per_m2": {"r²SCAN+rVV10": 0.07, "r²SCAN": -0.01, "PBEsol": 0.06, "LDA": 0.14, "HSE06": -0.07}, "e24_C_per_m2": {"r²SCAN+rVV10": 0.81, "r²SCAN": 0.77, "PBEsol": 0.82, "LDA": 0.83, "HSE06": 0.62}, "d33_pm_per_V": {"r²SCAN+rVV10": -0.8, "r²SCAN": -0.3, "PBEsol": -0.6, "LDA": -1.6, "HSE06": -0.6}, "d31_pm_per_V": {"r²SCAN+rVV10": -0.8, "r²SCAN": -1.9, "PBEsol": -0.5, "LDA": 0.6, "HSE06": -2.3}, "d32_pm_per_V": {"r²SCAN+rVV10": -2.2, "r²SCAN": -1.8, "PBEsol": -2.1, "LDA": -2.4, "HSE06": -1.6}, "d15_pm_per_V": {"r²SCAN+rVV10": 2.3, "r²SCAN": 1.2, "PBEsol": 2.5, "LDA": 3.2, "HSE06": -0.1}, "d24_pm_per_V": {"r²SCAN+rVV10": 12.6, "r²SCAN": 12.4, "PBEsol": 14.0, "LDA": 12.9, "HSE06": 9.4}, "d33f_pm_per_V": {"r²SCAN+rVV10": -1.81, "r²SCAN": -1.43, "PBEsol": -1.5, "LDA": -2.24, "HSE06": -1.74}, "C11_C22_C33_GPa": {"r²SCAN+rVV10": [340, 377, 378], "r²SCAN": [319, 369, 374], "PBEsol": [324, 358, 361], "LDA": [359, 384, 383], "HSE06": [314, 372, 382]}, "C23_C13_C12_GPa": {"r²SCAN+rVV10": [129, 117, 137], "r²SCAN": [124, 107, 125], "PBEsol": [123, 113, 131], "LDA": [137, 131, 150], "HSE06": [123, 102, 119]}, "C44_C55_C66_GPa": {"r²SCAN+rVV10": [73, 69, 108], "r²SCAN": [72, 65, 103], "PBEsol": [68, 65, 102], "LDA": [72, 71, 110], "HSE06": [77, 64, 103]}, "Hill_bulk_and_shear_moduli_GPa": {"r²SCAN+rVV10": [205, 94], "r²SCAN": [195, 91], "PBEsol": [195, 88], "LDA": [216, 94], "HSE06": [192, 93]}, "gap_eV": {"r²SCAN+rVV10": 4.14, "r²SCAN": 4.17, "PBEsol": 3.67, "LDA": 3.67, "HSE06": 5.35}, "lattice_constants_A": {"r²SCAN+rVV10": [5.261, 5.062, 5.09], "r²SCAN": [5.278, 5.075, 5.104], "PBEsol": [5.251, 5.056, 5.083], "LDA": [5.202, 5.017, 5.041], "HSE06": [5.27, 5.07, 5.099]}, "what_explains_them_in_r²SCAN+rVV10": {"volume_per_cation_site_A3": 33.88, "density_g_per_cm3": 7.991, "by_element": {"Gd": {"coordination": 6.7, "bond_A": 2.292, "bader_charge_e": 2.21, "mean_born_charge_e": 4.06, "shift_against_O_pm_per_MV_per_cm": 1.17, "shift_against_O_pm_per_percent_of_strain": -1.16}, "Hf": {"coordination": 6.5, "bond_A": 2.125, "bader_charge_e": 2.73, "mean_born_charge_e": 5.22, "shift_against_O_pm_per_MV_per_cm": 0.91, "shift_against_O_pm_per_percent_of_strain": -0.84}, "Zr": {"coordination": 6.5, "bond_A": 2.14, "bader_charge_e": 2.69, "mean_born_charge_e": 5.3, "shift_against_O_pm_per_MV_per_cm": 1.07, "shift_against_O_pm_per_percent_of_strain": -0.39}, "Si": {"coordination": 4.0, "bond_A": 1.68, "bader_charge_e": 3.3, "mean_born_charge_e": 3.86, "shift_against_O_pm_per_MV_per_cm": -0.47, "shift_against_O_pm_per_percent_of_strain": -2.37}, "O": {"coordination": 3.2, "bond_A": 2.107, "bader_charge_e": -1.37, "mean_born_charge_e": -2.61}}, "largest_shear_stress_that_the_held_shape_leaves_GPa": 0.8, "anions'_mean_polar_shift_A": 0.247, "vacancies'_and_guest_anions'_sites": [{"what": "anion vacancy", "bonded_sites": ["Si", "Zr", "Zr"], "nearest_dopant_A": 2.1}], "effective_polar_frequency_per_cm": 290, "ions'_part_of_the_permittivity_33": {"linear": 22.4, "between fields of ±1 MV/cm": 22.4}, "with_the_ions_clamped": {"e33_C_per_m2": 0.58, "C33_GPa": 436}, "ions'_part_of_e33_C_per_m2": {"linear": -1.34, "between strains of ±0.5%": -1.35}}}, "tetragonal (P4₂/nmc)": {"mean_static_permittivity": {"r²SCAN+rVV10": 34.8, "r²SCAN": 29.6, "PBEsol": 36.7, "LDA": 32.3, "HSE06": 36.9}, "static_permittivity's_principal_values": {"r²SCAN+rVV10": [20.5, 40.6, 43.2], "r²SCAN": [20.6, 29.8, 38.3], "PBEsol": [22.1, 43.0, 45.1], "LDA": [22.3, 37.0, 37.6], "HSE06": [20.5, 41.8, 48.5]}, "mean_optical_permittivity": {"r²SCAN+rVV10": 4.83, "r²SCAN": 4.77, "PBEsol": 5.26, "LDA": 5.27, "HSE06": 4.5}, "Hill_bulk_and_shear_moduli_GPa": {"r²SCAN+rVV10": [198, 64]}, "gap_eV": {"r²SCAN+rVV10": 4.61, "r²SCAN": 4.52, "PBEsol": 4.1, "LDA": 4.11, "HSE06": 5.79}, "lattice_constants_A": {"r²SCAN+rVV10": [5.086, 5.165, 5.086], "r²SCAN": [5.106, 5.21, 5.104], "PBEsol": [5.079, 5.149, 5.079], "LDA": [5.039, 5.091, 5.04], "HSE06": [5.089, 5.174, 5.089]}, "share_of_Hf_and_Zr_with_eight_bonds_of_those_that_vacancies_allow": {"r²SCAN+rVV10": 0.83, "r²SCAN": 0.51, "PBEsol": 0.83, "LDA": 0.91, "HSE06": 0.83}, "what_explains_them_in_r²SCAN+rVV10": {"volume_per_cation_site_A3": 33.41, "density_g_per_cm3": 8.105, "by_element": {"Gd": {"coordination": 7.8, "bond_A": 2.347, "bader_charge_e": 2.23, "mean_born_charge_e": 4.05, "shift_against_O_pm_per_MV_per_cm": 1.3}, "Hf": {"coordination": 6.7, "bond_A": 2.145, "bader_charge_e": 2.74, "mean_born_charge_e": 5.28, "shift_against_O_pm_per_MV_per_cm": 1.52}, "Zr": {"coordination": 6.5, "bond_A": 2.142, "bader_charge_e": 2.69, "mean_born_charge_e": 5.33, "shift_against_O_pm_per_MV_per_cm": 1.49}, "Si": {"coordination": 4.0, "bond_A": 1.669, "bader_charge_e": 3.31, "mean_born_charge_e": 3.77, "shift_against_O_pm_per_MV_per_cm": 0.28}, "O": {"coordination": 3.2, "bond_A": 2.12, "bader_charge_e": -1.37, "mean_born_charge_e": -2.63}}, "largest_shear_stress_that_the_held_shape_leaves_GPa": 1.2, "anions'_mean_tetragonal_shift_along_a_b_c_A": [0.09, 0.23, 0.09], "vacancies'_and_guest_anions'_sites": [{"what": "anion vacancy", "bonded_sites": ["Hf", "Hf", "Zr", "Zr"], "nearest_dopant_A": 4.0}], "effective_polar_frequency_per_cm": 236, "ions'_part_of_the_permittivity_33": {"linear": 36.4, "between fields of ±1 MV/cm": 36.5}}}, "monoclinic (P2₁/c)": {"mean_static_permittivity": {"r²SCAN+rVV10": 18.3, "r²SCAN": 18.6, "PBEsol": 19.0, "LDA": 18.1, "HSE06": 17.9}, "static_permittivity's_principal_values": {"r²SCAN+rVV10": [15.7, 18.7, 20.6], "r²SCAN": [15.9, 19.0, 21.0], "PBEsol": [16.0, 19.5, 21.5], "LDA": [15.2, 18.6, 20.4], "HSE06": [15.5, 18.3, 20.1]}, "mean_optical_permittivity": {"r²SCAN+rVV10": 4.6, "r²SCAN": 4.57, "PBEsol": 4.99, "LDA": 5.0, "HSE06": 4.27}, "Hill_bulk_and_shear_moduli_GPa": {"r²SCAN+rVV10": [175, 75]}, "gap_eV": {"r²SCAN+rVV10": 4.35, "r²SCAN": 4.39, "PBEsol": 3.81, "LDA": 3.8, "HSE06": 5.55}, "lattice_constants_A": {"r²SCAN+rVV10": [5.325, 5.152, 5.203], "r²SCAN": [5.354, 5.173, 5.204], "PBEsol": [5.306, 5.146, 5.211], "LDA": [5.249, 5.1, 5.177], "HSE06": [5.348, 5.175, 5.194]}, "what_explains_them_in_r²SCAN+rVV10": {"angles_deg": [90.0, 90.0, 99.4], "volume_per_cation_site_A3": 35.21, "density_g_per_cm3": 7.691, "by_element": {"Gd": {"coordination": 6.5, "bond_A": 2.283, "bader_charge_e": 2.2, "mean_born_charge_e": 3.96, "shift_against_O_pm_per_MV_per_cm": 0.52}, "Hf": {"coordination": 6.5, "bond_A": 2.12, "bader_charge_e": 2.72, "mean_born_charge_e": 5.13, "shift_against_O_pm_per_MV_per_cm": 0.59}, "Zr": {"coordination": 6.5, "bond_A": 2.133, "bader_charge_e": 2.68, "mean_born_charge_e": 5.21, "shift_against_O_pm_per_MV_per_cm": 0.57}, "Si": {"coordination": 3.9, "bond_A": 1.67, "bader_charge_e": 3.31, "mean_born_charge_e": 4.08, "shift_against_O_pm_per_MV_per_cm": -0.19}, "O": {"coordination": 3.2, "bond_A": 2.105, "bader_charge_e": -1.36, "mean_born_charge_e": -2.57}}, "largest_shear_stress_that_the_held_shape_leaves_GPa": 2.3, "vacancies'_and_guest_anions'_sites": [{"what": "anion vacancy", "bonded_sites": ["Si", "Zr", "Zr"], "nearest_dopant_A": 2.1}], "effective_polar_frequency_per_cm": 341, "ions'_part_of_the_permittivity_33": {"linear": 14.0, "between fields of ±1 MV/cm": 14.0}}}}, "changes": {"from": "Hf0.5Zr0.5O2, stress-free", "the polar phase's mean static permittivity": {"r²SCAN+rVV10": 1.6, "r²SCAN": 1.4, "PBEsol": 1.6, "LDA": 1.9, "HSE06": 0.9, "methods_agree_on_the_sign": "yes"}, "the polar phase's e33, in C/m²": {"r²SCAN+rVV10": 0.76, "r²SCAN": 0.74, "PBEsol": 0.79, "LDA": 0.69, "HSE06": 0.62, "methods_agree_on_the_sign": "yes"}, "the polar phase's d33 with its plane clamped, in pm/V": {"r²SCAN+rVV10": 2.07, "r²SCAN": 2.05, "PBEsol": 2.32, "LDA": 1.92, "HSE06": 1.58, "methods_agree_on_the_sign": "yes"}, "the tetragonal phase's mean static permittivity": {"r²SCAN+rVV10": -25.4, "r²SCAN": -47.7, "PBEsol": -26.7, "LDA": -13.9, "HSE06": -26.0, "methods_agree_on_the_sign": "yes"}, "the monoclinic phase's mean static permittivity": {"r²SCAN+rVV10": -0.2, "r²SCAN": -0.2, "PBEsol": -0.4, "LDA": -0.4, "HSE06": -0.2, "methods_agree_on_the_sign": "too close to tell"}}, "r²SCAN+rVV10_structure_of_the_polar_phase": {"cell_A": [[10.521, 0.0, 0.0], [0.0, 10.124, 0.0], [0.0, 0.0, 10.179]], "fractional_positions": {"Gd": "0.9885 0.9909 0.9990; 0.4902 0.4955 0.5046", "Hf": "0.9831 0.9942 0.4938; 0.0131 0.7586 0.2544; 0.9861 0.4869 0.4993; 0.0169 0.2543 0.7372; 0.7353 0.7631 0.5033; 0.7392 0.2602 0.5028; 0.5151 0.7551 0.7515; 0.5160 0.7578 0.2514; 0.4797 0.4896 0.0035; 0.5111 0.2570 0.7547; 0.2667 0.9899 0.2515; 0.2308 0.7551 0.0030; 0.2362 0.7577 0.4968; 0.2317 0.2544 0.0022", "Zr": "0.0193 0.7649 0.7357; 0.9905 0.4917 0.0020; 0.0176 0.2577 0.2490; 0.7661 0.9915 0.7500; 0.7635 0.9920 0.2488; 0.7355 0.7538 0.0038; 0.7641 0.4916 0.2493; 0.7258 0.2583 0.9984; 0.4842 0.9875 0.0035; 0.4890 0.9963 0.5018; 0.5170 0.2579 0.2547; 0.2693 0.9885 0.7519; 0.2606 0.4891 0.7534; 0.2656 0.4914 0.2511; 0.2397 0.2570 0.5004", "Si": "0.7525 0.5104 0.7374", "O": "0.8666 0.8359 0.8632; 0.8849 0.8606 0.6180; 0.8661 0.8574 0.3747; 0.8764 0.8457 0.1287; 0.8308 0.5943 0.6187; 0.9267 0.5961 0.3354; 0.8223 0.5903 0.0727; 0.8523 0.4353 0.8417; 0.8951 0.3410 0.6057; 0.8666 0.3578 0.3662; 0.8854 0.3526 0.1091; 0.9217 0.1042 0.8156; 0.8175 0.0890 0.5668; 0.9337 0.0906 0.3202; 0.8076 0.0935 0.0754; 0.6173 0.8822 0.8750; 0.6369 0.9030 0.6248; 0.6176 0.8874 0.3784; 0.6309 0.8906 0.1264; 0.6828 0.6315 0.8212; 0.5797 0.6727 0.5819; 0.6796 0.6518 0.3348; 0.5701 0.6539 0.0765; 0.5937 0.3756 0.8897; 0.6580 0.4064 0.6516; 0.6256 0.3857 0.3772; 0.6327 0.3930 0.1291; 0.6795 0.1559 0.8227; 0.5684 0.1731 0.5730; 0.6815 0.1525 0.3302; 0.5670 0.1561 0.0764; 0.3655 0.8502 0.8773; 0.3901 0.8573 0.6269; 0.3670 0.8559 0.3765; 0.3844 0.8508 0.1263; 0.4245 0.5940 0.8267; 0.3115 0.6023 0.5887; 0.4269 0.5946 0.3112; 0.3120 0.5878 0.0674; 0.3539 0.3577 0.8774; 0.3784 0.3505 0.6334; 0.3648 0.3519 0.3720; 0.3830 0.3527 0.1248; 0.4333 0.0890 0.8250; 0.3216 0.0885 0.5721; 0.4341 0.0872 0.3209; 0.3171 0.0856 0.0719; 0.1261 0.8784 0.8655; 0.1348 0.8902 0.6221; 0.1155 0.8943 0.3747; 0.1413 0.8829 0.1305; 0.1336 0.6271 0.8391; 0.0673 0.6574 0.5687; 0.1796 0.6572 0.3262; 0.0638 0.6572 0.0817; 0.1011 0.3744 0.8771; 0.1345 0.3941 0.6240; 0.1161 0.3929 0.3765; 0.1335 0.3990 0.1238; 0.1793 0.1487 0.8260; 0.0756 0.1515 0.5726; 0.1841 0.1561 0.3239; 0.0751 0.1651 0.0828"}}, "notes_on_the_results": {"doubts": ["In r²SCAN the tetragonal cell has distorted with the cell's own period, and only 51% of the Hf and Zr that could have eight bonds keep them. That can halve its permittivity. The other methods are in a less distorted form."]}, "run_times": ["one phase's search with PET-MAD, and its r²SCAN+rVV10 relaxations in our DFT code, 6 runs (95 atoms): 466 to 2,256 s each on 8 vCPUs (AMD EPYC, Intel Xeon).", "r²SCAN+rVV10 relaxations and responses to fields and strains, for 3 phases, in our DFT code (95 atoms): 4,866 s on 16 vCPUs (Intel Xeon 6975P-C).", "the phases relaxed again in r²SCAN, in our DFT code, with steps from PET-MAD (95 atoms): 232 s on 8 vCPUs (AMD EPYC).", "r²SCAN relaxations and responses to fields and strains, for 3 phases, in our DFT code (95 atoms): 1,509 s on 16 vCPUs (AMD EPYC).", "the phases relaxed again in PBEsol, in our DFT code, with steps from PET-MAD (95 atoms): 286 s on 8 vCPUs (AMD EPYC 9755).", "PBEsol relaxations and responses to fields and strains, for 3 phases, in our DFT code (95 atoms): 2,506 s on 16 vCPUs (AMD EPYC 9755).", "the phases relaxed again in LDA, in our DFT code, with steps from PET-MAD (95 atoms): 398 s on 8 vCPUs (Intel Xeon).", "LDA relaxations and responses to fields and strains, for 3 phases, in our DFT code (95 atoms): 1,008 s on 16 vCPUs (AMD EPYC).", "HSE06 relaxations and responses to fields and strains, for 3 phases, in our DFT code (95 atoms): 510 s on one H100."]}